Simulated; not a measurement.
{"formula": "ScAuAl4Ge2", "space_group": "R-3m", "property": "optical response and colour of a metal", "method": {"name": "r²SCAN", "program": "dft", "known_error": "In our tests on 21 metals, its reflectance near 633 nm missed the measured one by 4 percentage points in the median, but by 19 to 28 in copper, TiN and AuAl₂, and in an earlier test by 38 in VN."}, "notes": ["The spectrum is that of independent particles, without local fields or spin–orbit coupling. The free electrons' damping isn't calculated, but taken as 0.1 eV. The transitions between bands are smeared by 0.1 eV, and their lifetimes, which would smooth peaks and dips, are left out.", "A reflectance is a flat surface's at normal incidence, and the colour is that of its mirror reflection in daylight. They and ε are means over polarisations. The film is free-standing and has that mean ε, and the sunlight is AM1.5G. The sphere is far smaller than the wavelength, and a value for a range is a mean over photon energy.", "The lowest plasmon is taken as the first energy at which ε₁ rises through zero with an ε₂ under 2, or under 5 if that zero is sharp. The strongest peak of energy loss can lie far higher. Over 8 eV ε₁ often grazes zero, so the plasmon can be many eV wide, and another zero could have counted. Its energy hasn't been tested against measurement."], "structure": {"cell": {"a": 4.171, "c": 30.032}, "sites": [["Sc", "3a", 0, 0, 0], ["Au", "3b", 0, 0, 0.5], ["Al", "6c", 0, 0, 0.194], ["Al", "6c", 0, 0, 0.4141], ["Ge", "6c", 0, 0, 0.2815]], "relaxed_in": "r²SCAN", "starting_structure": "a guess, made by putting other elements into another crystal's structure, and relaxing or resizing it with learned potentials"}, "values": {"unscreened_plasma_energy_of_free_electrons_eV": 4.0, "least_unscreened_plasma_energy_over_polarisations_eV": 2.21, "polarisation_of_plasmon_and_onset": "across c", "lowest_plasmon_eV": 16.02, "interband_onset_eV": null, "reflectance_percent": {"450 nm": 49, "550 nm": 54, "633 nm": 50, "650 nm": 49}, "permittivity_at_633_nm": {"ε1": 13, "ε2": 22}, "interband_ε2": {"0.5 eV": 22, "0.75 eV": 11, "1 eV": 9.0, "1.25 eV": 15, "1.5 eV": 18, "2 eV": 22, "3 eV": 16, "5 eV": 11}, "colour_CIELAB": {"L*": 78, "a*": -3, "b*": 3, "C*": 4}, "sunlight_absorbed_by_an_opaque_piece_percent": 49, "daylight_through_a_10_nm_film_percent": 18, "width_of_hyperbolic_range_eV": 0.1, "absorption_of_a_small_sphere_in_water_um2_per_um3": {"400 to 700 nm": 11, "700 to 1350 nm": 5.3}, "mean_interband_ε2_from_800_to_2500_nm": 14}, "ground_state": {"method": "r²SCAN", "program": "dft", "energy_above_hull_meV_per_atom": 0, "magnetic_order": "none"}, "notes_on_the_results": {"notes": ["The free electrons' plasma energy is 4.00 eV (4.6 across c and 2.2 along c). The plasmon is given for light polarised across c, where the crystal conducts best. That polarisation's ε₁ first rises through zero at 1.02 eV, but with an ε₂ of 10 that is too damped to count as a plasmon. The lowest zero that is sharp, or has little loss, is the plasmon at 16.02 eV.", "Up to 8 eV, the mean ε₂ of the transitions between bands has local peaks of 26 at 2.2 eV and 20 at 4.0 eV. For light polarised across c, the ε₂ of the transitions between bands is already over 1 at 0.3 eV, the lowest energy that is looked at, so no onset is given. A clear window, in which it stays under 1 just above the plasmon, is looked for only where the plasmon lies under 5 eV.", "At 633 nm, depending on the polarisation, it reflects 48% across c and 54% along c, a contrast of 6 points.", "Between 0.5 and 5 eV, a small sphere of it in water absorbs with its most prominent peak at 0.97 eV, where its cross-section for each volume is 7.4 μm² per μm³ and ε is −2.8 + 10i for the polarisation that absorbs most. By 5 eV that cross-section has risen further, to 40. The sphere's plasmon needs ε₁ near −3.5 and a small ε₂.", "From 0.76 eV to 0.86 eV the crystal is hyperbolic: ε₁ is negative for one polarisation and positive for another, and in both larger in size than ε₂. The loss matters least at 0.81 eV, where ε is −16 + 12i across c and 16 + 12i along c. Its lower end is set by the positive ε₁, and just beyond it ε is 14 + 14i along c. Its upper end is set by the negative ε₁, and just beyond it ε is −11 + 11i across c."]}, "run_times": {"this_property": ["r²SCAN single point with independent-particle optics (8 atoms, 512 k-points, 86 bands, k·p interpolation between the k-points): 70 s on 4 vCPUs (AMD EPYC)."]}}